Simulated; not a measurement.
{"formula": "LaNi3AuGa", "space_group": "P2/m", "property": "electric field gradients and quadrupole couplings", "method": {"name": "r²SCAN", "program": "our DFT code", "known_error": "These runs use's own PAW data, which differ from the ground state's."}, "notes": ["The gradients are for atoms at rest. Vzz is the tensor's principal value of largest size. A coupling is the size of eQVzz/h, for the isotope's tabulated quadrupole moment Q (Stone, IAEA, INDC(NDS)-0833, 2021). A site's number counts its element's sites in the structure's order.", "Spin–orbit coupling is left out, which can move the gradients at and beside Au. In our tests it moved some heavy elements' by next to nothing, and Bi's in Bi₂Se₃ by over half."], "caution": "Some of these results are doubtful; see the notes after them.", "structure": {"cell": {"a": 4.984, "b": 4.09, "c": 5.324, "beta": 117.64}, "sites": [["La", "1a", 0, 0, 0], ["Ni", "1h", 0.5, 0.5, 0.5], ["Ni", "2m", 0.3093, 0, 0.6148], ["Au", "1e", 0.5, 0.5, 0], ["Ga", "1f", 0, 0.5, 0.5]], "relaxed_in": "r²SCAN", "starting_structure": "a calculated one, made by putting other elements into a structure from the Materials Project or the Crystallography Open Database and relaxing it with the learned potential PET-OMat"}, "values": {"sites": {"La": {"Vzz_1e21_V_per_m2": 12.1, "asymmetry": 0.42, "isotope": "139La", "quadrupole_coupling_size_MHz": 60.1, "highest_NQR_line_MHz": 12.6}, "Ni1": {"Vzz_1e21_V_per_m2": -1.46, "asymmetry": 0.91, "isotope": "61Ni", "quadrupole_coupling_size_MHz": 5.71, "highest_NQR_line_MHz": 3.22}, "Ni2": {"Vzz_1e21_V_per_m2": -3.68, "asymmetry": 0.15, "isotope": "61Ni", "quadrupole_coupling_size_MHz": 14.4, "highest_NQR_line_MHz": 7.24}, "Au": {"Vzz_1e21_V_per_m2": -24.4, "asymmetry": 0.78, "Vzz_axis": "at 21° to its shortest bond (to Ni)", "isotope": "197Au", "quadrupole_coupling_size_MHz": 323, "highest_NQR_line_MHz": 177}, "Ga": {"Vzz_1e21_V_per_m2": 8.15, "asymmetry": 0.31, "isotope": "69Ga", "quadrupole_coupling_size_MHz": 33.7, "highest_NQR_line_MHz": 17.1}}}, "ground_state": {"method": "r²SCAN", "program": "our DFT code", "energy_above_hull_meV_per_atom": 34, "magnetic_order": "none"}, "notes_on_the_results": {"notes": ["By Löwdin's projections in our DFT code, Au's d orbitals hold 9.58 electrons, and dxy + dx²−y² − (dxz + dyz)/2 − dz² is +0.03, with z along the axis of Vzz. These counts move charge from anions to cations, so they compare only between sites with like neighbours, and to about 0.03 electron. A positive imbalance makes Vzz more positive, but uneven p orbitals, which aren't counted, often outweigh it.", "The gradient at Au is less sure than the known error says. Those of linear gold(I) were 11 to 38% too small, and those of square-planar gold(III) up to 1.9 mm/s off, most of all where the measured one is near zero.", "The gradient at Ni1 and Ni2 is less sure than the known error says. In our repeats of gradients over 0.3 × 10²¹ V/m² that passed our other checks, our DFT code's and VASP's sizes differed by over a quarter at 17 of 48 sites of Ni, against 4% of the sites of most other elements.", "At La, Ni1, Ni2 and Ga, a coarser mesh of k-points may change the gradient by up to a quarter, or by 0.04 × 10²¹ V/m² where it is small.", "Where the asymmetry is near 1, Vzz's sign and axis say little."]}, "run_times": {"this_property": ["Our DFT code, r²SCAN single point with electric field gradients (6 atoms, 3,900 k-points): 61 s on 16 vCPUs (Intel Xeon).", "Our DFT code, r²SCAN single point with electric field gradients on a coarser k-mesh as a check (6 atoms, 2,028 k-points): 2.0 min on 4 vCPUs (Intel Xeon).", "Our DFT code, r²SCAN single point (6 atoms, 864 k-points): 55 s on 4 vCPUs (AMD EPYC).", "Together these used 28 vCPU-minutes."]}}